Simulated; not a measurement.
{"formula": "LiMnPO4", "space_group": "Cmcm", "property": "surface energy and band edges", "of": {"face": "(0 0 1)", "termination": "half a plane of Mn, with O at 0.29 Å beneath it as cut"}, "method": {"name": "r²SCAN+U (U = 1.7 eV on Mn) on a slab, with HSE06 for the band edges that are marked so", "program": "dft", "known_error": "Magnets with a gap are untested, and on ten faces of other crystals ionisation energies were on average 0.8 eV too low in r²SCAN and 0.4 eV off in HSE06, and up to 1.7 and 1.1 too low. No slab in those tests had a U."}, "notes": ["The slab was started in the crystal's magnetic order, and no other was tried at the face.", "The band edges are the crystal's own, and leave out the face's states in the gap.", "The moments are sizes, for each element's outermost atoms, however deep those lie. Each is within a sphere whose radius is about 0.4 of its atom's shortest bond, so a change in that bond at the face changes the value by that alone.", "The cut leaves half of one plane on each side, and a face that ends in a whole plane can have very different values.", "The cut breaks 12.8 Mn–O (2.13 to 2.22 Å) and 8.5 Li–O (1.98 Å) bonds per nm², for the two new faces together.", "With a U, the d or f electrons at a face may have several states, and no other was sought.", "The slab is bare and stoichiometric. A learned potential (PET-OMat) chose its cut and starting positions, from which r²SCAN+U relaxed it, with its middle held. A reconstruction may have been missed.", "The remaining notes are on the crystal's structure and ground state.", "In our tests on oxides of divalent Mn or Ni, the gap in r²SCAN with a U was mostly too narrow, by up to 1.8 eV.", "r²SCAN+U can choose the wrong magnetic order, or give one to a crystal that really has none."], "caution": "Some of these results are doubtful; see the notes after them.", "values": {"surface_energy_J_per_m2": 0.92, "ionisation_energy_eV": 5.67, "electron_affinity_eV": 1.31, "ionisation_energy_hse06_eV": 6.36, "electron_affinity_hse06_eV": 0.95, "gap_at_face_eV": 3.49, "empty_surface_states_below_conduction_bottom_eV": 0.87, "tensile_surface_stress_averaged_over_directions_N_per_m": 0.9, "outer_atoms_move_out_from_slab_middle_A": {"Mn": -0.27}, "moment_within_spheres_of_topmost_atoms_μB": {"Mn": 4.01}, "their_moment_within_spheres_in_the_crystal_μB": {"Mn": 4.25}}, "structure": {"cell": {"a": 5.59, "b": 8.386, "c": 6.227}, "sites": [["Li", "4c", 0, 0.3354, 0.25], ["Mn", "4a", 0, 0, 0], ["P", "4c", 0, 0.6459, 0.25], ["O", "8f", 0, 0.2521, 0.5473], ["O", "8g", 0.2214, 0.5316, 0.25]], "relaxed_in": "r²SCAN+U (U = 1.7 eV on Mn)", "starting_structure": "a calculated one from the Materials Cloud three-dimensional crystals database, as copied in the data set Massive Atomic Diversity", "slab": {"atoms": 84, "thickness_A": 18.7, "surface_cell": {"a": 5.04, "b": 9.38, "gamma": 97.1}}}, "ground_state": {"method": "r²SCAN+U", "program": "dft", "energy_above_hull_meV_per_atom": 17, "magnetic_order": "antiferromagnetic"}, "notes_on_the_results": {"notes": ["Relaxing moves O atoms by up to 1.3 Å, so the values are of a face that has rearranged, and may no longer end as it was cut.", "The remaining notes are on the crystal's structure and ground state.", "The crystal lies 17 meV per atom above another structure of this formula, a measured one (COD 9011037) in space group Pnma."]}, "run_times": {"this_property": ["The learned potential PET-OMat, first guess at the structure, which DFT may not use (14 atoms): 10 s on 4 vCPUs (AMD EPYC).", "The learned potential PET-OMat, screening and relaxations of candidate slabs, 5 runs: from 1.9 min (at most 96 atoms, 1 face) to 8.8 min (at most 200 atoms, 1 face) on 16 vCPUs, summing to 23 min.", "r²SCAN+U relaxation in a fixed cell, 6 runs (spin-polarised, cell with vacuum): from 21 s (42 atoms, 9 k-points, 4 steps) to 95 s (84 atoms, 8 k-points, 7 steps) on 16 vCPUs (AMD EPYC), summing to 5.5 min.", "r²SCAN+U single point, 10 runs (spin-polarised): from 13 s (28 atoms, 48 k-points) to 77 s (112 atoms, 8 k-points, cell with vacuum) on 16 vCPUs (AMD EPYC), summing to 5.6 min.", "r²SCAN+U single point, 2 runs (14 atoms, spin-polarised): 20 s (80 k-points) and 23 s (96 k-points) on 4 vCPUs (AMD EPYC).", "r²SCAN+U single point with band energies, 3 runs (spin-polarised, cell with vacuum): from 85 s (70 atoms, 16 k-points, bands at 22 k-points) to 2.5 min (112 atoms, 8 k-points, bands at 18 k-points) on 16 vCPUs (AMD EPYC), summing to 5.6 min.", "r²SCAN+U single point with band energies, 2 runs (14 atoms, bands at 1 k-point, spin-polarised): 8 s (45 k-points) and 10 s (48 k-points) on 4 vCPUs (AMD EPYC).", "HSE06 single point with band energies (14 atoms, 45 k-points, bands at 3 k-points, spin-polarised): 22 s on 16 vCPUs (AMD EPYC).", "HSE06 single point, 3 runs (6 k-points, spin-polarised, cell with vacuum): from 85 s (42 atoms) to 4.1 min (70 atoms) on 16 vCPUs (AMD EPYC), summing to 7.5 min.", "Together these used 13 vCPU-hours.", "These runs were for 3 cuts of its faces together."]}}